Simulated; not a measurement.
{"formula": "Mg4IrPdSi2", "space_group": "P-6m2", "property": "surface energy and work function", "of": {"face": "(1 0 -1 0)", "terminations": ["2 Si, with Mg2Ir at 1.22 Å beneath it as cut", "Mg2Pd, with Mg2Ir at 1.22 Å beneath it as cut"]}, "method": {"name": "r²SCAN on a slab", "program": "dft", "known_error": "In our r²SCAN tests, work functions were 0.2 eV too low on average and up to 0.7 (37 faces of 16 crystals), and five elements' mean surface energies within 21% of measurement; compounds' are untested."}, "notes": ["The surface stress is rough: in our test on one face of a metal, it went from 0.8 to 1.9 N/m with the mesh and the thickness.", "The cut breaks 16.3 Mg–Si (2.81 to 2.84 Å), 5.4 Mg–Ir (2.81 Å), 5.4 Mg–Mg (2.86 Å), 5.4 Mg–Pd (2.84 Å), 5.4 Pd–Si (2.44 Å) and 2.7 Ir–Si (2.44 Å) bonds per nm², for the two new faces together.", "The slab's two sides differ, so its energy and stress are their means, and any pair of numbers is in the order of the terminations.", "The slab is bare and stoichiometric. A learned potential (PET-OMat) chose its cut and starting positions, from which r²SCAN relaxed it, with its middle held. A reconstruction may have been missed, and no other thickness was tried.", "The values leave out spin–orbit coupling."], "caution": "Some of these results are doubtful; see the notes after them.", "values": {"mean_surface_energy_J_per_m2": 1.48, "work_function_eV": [4.49, 3.64], "mean_tensile_surface_stress_averaged_over_directions_N_per_m": 1.5, "outer_atoms_move_out_from_slab_middle_A": [{"Si": -0.24}, {"Mg": 0.0, "Pd": -0.22}]}, "structure": {"cell": {"a": 4.23, "c": 8.682}, "sites": [["Mg", "2g", 0, 0, 0.3328], ["Mg", "2h", "1/3", "2/3", 0.161], ["Ir", "1a", 0, 0, 0], ["Pd", "1d", "1/3", "2/3", 0.5], ["Si", "1e", "2/3", "1/3", 0], ["Si", "1f", "2/3", "1/3", 0.5]], "relaxed_in": "r²SCAN", "starting_structure": "a calculated one from the Open Quantum Materials Database", "slab": {"atoms": 24, "thickness_A": 11.0, "surface_cell": {"a": 4.23, "b": 8.68, "gamma": 90.0}}}, "ground_state": {"method": "r²SCAN", "program": "dft", "energy_above_hull_meV_per_atom": 5, "magnetic_order": "none"}, "notes_on_the_results": {"notes": ["The final run, on a finer mesh than the relaxation's, leaves forces of up to 0.08 eV/Å, so the moves are rough.", "Another cut of this face gives 1.38 J/m², as the mean of its two sides."]}, "run_times": {"this_property": ["The learned potential PET-OMat, first guess at the structure, which DFT may not use (8 atoms): 6 s on 4 vCPUs (Intel Xeon).", "The learned potential PET-OMat, screening and relaxations of candidate slabs, 3 runs (at most 112 atoms): from 83 s (1 face) to 6.3 min (13 faces) on 16 vCPUs (AMD EPYC), summing to 9.2 min.", "r²SCAN relaxation in a fixed cell, 5 runs (cell with vacuum): from 19 s (16 atoms, 81 k-points, 5 steps) to 3.1 min (64 atoms, 20 k-points, 5 steps) on 16 vCPUs (Intel Xeon), summing to 6.3 min.", "r²SCAN single point, 4 runs: from 20 s (8 atoms, 1,352 k-points) to 1.9 min (8 atoms, 1,560 k-points) on 4 vCPUs (Intel Xeon), summing to 4.0 min.", "r²SCAN single point, 5 runs: from 19 s (24 atoms, 91 k-points, cell with vacuum) to 3.8 min (64 atoms, 42 k-points, cell with vacuum) on 16 vCPUs, summing to 8.4 min.", "Together these used 6.7 vCPU-hours.", "These runs were for 5 cuts of its faces together."]}}